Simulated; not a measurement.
{"formula": "SeO2", "space_group": "P4_2/mbc", "property": "surface energy and band edges", "of": {"face": "(1 0 0)", "termination": "O, with SeO2 at 1.62 Å beneath it as cut"}, "method": {"name": "r²SCAN+rVV10 on a slab, with HSE06 for the band edges that are marked so", "program": "dft", "known_error": "In our tests on ten faces, ionisation energies were on average 0.4 eV off in HSE06 and 0.8 in r²SCAN, and up to 1.1 and 1.7 too low (MgO), and seven faces' affinities 0.3 and 0.4 eV off on average, and up to 0.9 and 1.2; the surface energy is untested."}, "notes": ["The band edges are the crystal's own, and leave out the face's states in the gap.", "Layers, chains or molecules can stay where the learned potential left them, with forces under the limit, so the outer atoms' moves are unsure.", "The cut isn't flat, but goes round some atoms.", "The cut breaks no bond between nearest neighbours.", "The slab is bare and stoichiometric. A learned potential (PET-OMat) chose its cut and starting positions, from which r²SCAN+rVV10 relaxed it, with its middle held. A reconstruction may have been missed.", "The remaining notes are on the crystal's structure and ground state.", "The gap in r²SCAN+rVV10 is typically 20 to 30% too narrow, by our tests."], "values": {"surface_energy_J_per_m2": 0.45, "ionisation_energy_eV": 8.5, "electron_affinity_eV": 4.47, "ionisation_energy_hse06_eV": 9.24, "electron_affinity_hse06_eV": 4.17, "gap_at_face_eV": 3.9, "filled_surface_states_above_valence_top_eV": 0.13, "tensile_surface_stress_averaged_over_directions_N_per_m": -0.2, "outer_atoms_move_out_from_slab_middle_A": {"O": 0.11}}, "structure": {"cell": {"a": 8.283, "c": 5.065}, "sites": [["Se", "8h", 0.1352, 0.207, 0], ["O", "8g", 0.3622, 0.8622, 0.25], ["O", "8h", 0.0586, 0.8278, 0]], "relaxed_in": "r²SCAN+rVV10", "starting_structure": "a measured one from the Crystallography Open Database", "slab": {"atoms": 72, "thickness_A": 24.8, "surface_cell": {"a": 5.06, "b": 8.28, "gamma": 90.0}}}, "ground_state": {"method": "r²SCAN+rVV10", "program": "dft", "energy_above_hull_meV_per_atom": 0, "magnetic_order": "none"}, "run_times": {"this_property": ["The learned potential PET-OMat, first guess at the structure, which DFT may not use (24 atoms): 12 s on 4 vCPUs (Intel Xeon).", "The learned potential PET-OMat, screening and relaxations of candidate slabs, 4 runs: from 3.4 min (at most 128 atoms, 1 face) to 13 min (at most 128 atoms, 13 faces) on 16 vCPUs (AMD EPYC), summing to 27 min.", "r²SCAN+rVV10 relaxation in a fixed cell, 8 runs (cell with vacuum): from 33 s (48 atoms, 8 k-points, 8 steps) to 2.4 min (144 atoms, 4 k-points, 7 steps) on 16 vCPUs (AMD EPYC), summing to 9.7 min.", "r²SCAN+rVV10 single point, 12 runs (cell with vacuum): from 11 s (48 atoms, 6 k-points) to 88 s (144 atoms, 6 k-points) on 16 vCPUs (AMD EPYC), summing to 5.4 min.", "r²SCAN+rVV10 single point, 3 runs (24 atoms): from 8 s (36 k-points) to 14 s (40 k-points) on 4 vCPUs (AMD EPYC), summing to 35 s.", "r²SCAN+rVV10 single point with band energies, 4 runs (cell with vacuum): from 48 s (72 atoms, 12 k-points, bands at 22 k-points) to 2.8 min (144 atoms, 6 k-points, bands at 14 k-points) on 16 vCPUs (AMD EPYC), summing to 6.0 min.", "r²SCAN+rVV10 single point with band energies, 2 runs (24 atoms, bands at 1 k-point): 8 s (16 k-points) and 9 s (36 k-points) on 4 vCPUs (AMD EPYC).", "HSE06 single point with band energies (24 atoms, 16 k-points, bands at 1 k-point): 21 s on 16 vCPUs (AMD EPYC).", "HSE06 single point (96 atoms, 2 k-points, cell with vacuum): 56 min on 32 vCPUs (AMD EPYC).", "HSE06 single point, 3 runs (48 atoms, 6 k-points, cell with vacuum): 5.5 to 12 min each on 16 vCPUs (AMD EPYC), summing to 28 min.", "Together these used 50 vCPU-hours.", "These runs were for 4 cuts of its faces together."]}}